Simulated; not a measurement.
{"formula": "La5FeAu2", "space_group": "Pbam", "property": "a calculation that gave no result", "of": {"calculation": "a calculation of field gradients", "settings": {"element": "Au", "spin_orbit": false}}, "method": {"name": "a calculation of field gradients, for the crystal as relaxed in r²SCAN", "program": "dft"}, "notes": ["The remaining notes are on the crystal's structure and ground state.", "r²SCAN puts the magnetic metals Cr, Fe and Co too low in energy beside many of their compounds, so one that has been made can seem unstable, most of all where that element is among its competing phases.", "r²SCAN can give a metal moments that are too large, or that the real one lacks, and can choose the wrong order."], "caution": "The crystal's structure or ground state is in some doubt; see the notes after the results.", "structure": {"cell": {"a": 8.217, "b": 11.556, "c": 4.819}, "sites": [["La", "2a", 0, 0, 0], ["La", "4g", 0.1327, 0.3104, 0], ["La", "4h", 0.1843, 0.5795, 0.5], ["Fe", "2c", 0, 0.5, 0], ["Au", "4h", 0.0791, 0.8387, 0.5]], "relaxed_in": "r²SCAN", "starting_structure": "a calculated one from the Alexandria database"}, "ground_state": {"method": "r²SCAN", "program": "dft", "energy_above_hull_meV_per_atom": 81, "magnetic_order": "antiferromagnetic"}, "notes_on_the_results": {"notes": ["The electrons settled in another state when they were calculated again.", "The remaining notes are on the crystal's structure and ground state.", "The crystal's relaxation moved far from the starting structure."]}, "run_times": {"this_calculation": ["r²SCAN single point with electric field gradients, 3 runs (32 atoms, 60 k-points, spin-polarised, 800 eV cutoff): 12 to 14 min each on 16 vCPUs (AMD EPYC), summing to 39 min."]}}